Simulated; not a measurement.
{"formula": "PdS2", "space_group": "Pa-3", "property": "electric field gradients and quadrupole couplings", "method": {"name": "r²SCAN", "program": "dft", "known_error": "In our tests on 74 crystals, 83 quadrupole couplings of various elements lay typically 10% from the measured ones, and within 25% four times in five, though small ones can be far off."}, "notes": ["The gradients are for atoms at rest. Vzz is the tensor's principal value of largest size. A coupling is the size of eQVzz/h, for the isotope's tabulated quadrupole moment Q (Stone, IAEA, INDC(NDS)-0833, 2021)."], "caution": "The crystal's structure or ground state is in some doubt; see the notes after the results.", "values": {"sites": {"Pd": {"Vzz_1e21_V_per_m2": null}, "S": {"Vzz_1e21_V_per_m2": 15.2, "asymmetry": 0.0, "Vzz_axis": "along ⟨111⟩ (towards a neighbouring S)", "isotope": "33S", "quadrupole_coupling_size_MHz": 25.4, "highest_NQR_line_MHz": 12.7}}}, "structure": {"cell": {"a": 5.927}, "sites": [["Pd", "4a", 0, 0, 0], ["S", "8c", 0.4014, 0.4014, 0.4014]], "relaxed_in": "r²SCAN", "starting_structure": "a calculated one from the Open Quantum Materials Database"}, "ground_state": {"method": "r²SCAN", "program": "dft", "energy_above_hull_meV_per_atom": 75, "magnetic_order": "none"}, "notes_on_the_results": {"notes": ["In 10²¹ V/m², Vzz comes out as −0.47 (asymmetry 0.00) at Pd. That isn't given as a value, since it's what is left of large parts that cancel, on which our codes have disagreed.", "Among the atoms of S, Vzz lies along 4 different directions.", "By Löwdin's projections, S's p orbital along the axis of Vzz holds 1.10 electrons, and the two across it 1.59 each on average. These counts move charge from anions to cations, so they compare only between sites with like neighbours, and to about 0.03 electron. In our tests such counts followed large changes of a gradient, but not always those of about 10%.", "The remaining notes are on the crystal's structure and ground state.", "The crystal lies 75 meV per atom above another structure of this formula, a measured one (COD 2310589) in space group Pbca."]}, "run_times": {"this_property": ["r²SCAN single point with electric field gradients (12 atoms, 1,024 k-points): 9 s on 16 vCPUs (Intel Xeon).", "r²SCAN single point with electric field gradients (12 atoms, 432 k-points): 13 s on 4 vCPUs (Intel Xeon).", "r²SCAN single point (12 atoms, 432 k-points): 27 s on 4 vCPUs (Intel Xeon).", "Together these used 5.1 vCPU-minutes."]}}